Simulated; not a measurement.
{"formula": "Tb2Ti2O5S2", "space_group": "I4/mmm", "property": "self-trapping of a carrier as a small polaron", "of": {"carrier": "electron"}, "method": {"name": "r²SCAN supercell at one k-point, searched from several distortions in PBEsol, with the carrier's self-interaction avoided by taking its energy from an orbital of the distorted, neutral cell and its forces from a run with a twentieth of it", "program": "VASP 6.6.1, with our DFT code for the permittivities", "known_error": "In 34 cases in oxides and halides, of which only three were free holes, it agreed with measurement on whether a carrier traps itself."}, "notes": ["A starting distortion around a single atom was calculated for Ti, and for no other element. The 4f shell of Tb is frozen, so the electron can't go into it here. If it does in the real crystal, it is trapped more deeply.", "Only a few of the crystal's bonds and sites were distorted, so a trap elsewhere isn't ruled out.", "The remaining notes are on the crystal's structure and ground state.", "Tb is calculated as trivalent, with its 4f electrons held in the core, so their moment and levels are left out. Its PAW file is pslibrary's, regenerated with an added f projector that was set by agreement with VASP.", "Tb's filled 4f level can really lie above the anions' bands, and narrow the gap greatly."], "structure": {"cell": {"a": 3.778, "c": 22.951}, "sites": [["Tb", "4e", 0, 0, 0.3339], ["Ti", "4e", 0, 0, 0.0783], ["O", "2a", 0, 0, 0], ["O", "8g", 0, 0.5, 0.099], ["S", "4e", 0, 0, 0.2046]], "relaxed_in": "r²SCAN", "starting_structure": "a measured one from the Crystallography Open Database"}, "values": {"trapping_energy_eV": 0.0}, "ground_state": {"method": "r²SCAN", "program": "our DFT code", "energy_above_hull_meV_per_atom": 0, "magnetic_order_without_4f_moments": "none"}, "notes_on_the_results": {"notes": ["The supercell has 99 atoms, and its images lie 11.3 Å apart. In that cell, at one mean-value k-point, away from Γ, VASP relaxed two starting distortions with PBEsol, in which none bound the electron, and then the likeliest of them with r²SCAN. In r²SCAN, at that k-point, the undistorted cell's lowest empty orbital is 95% on Ti, counting only what lies within spheres about the atoms, which would miss much of it if it is s-like.", "No self-trapped electron was found. From the likeliest starting structure it spread too far to count as localised in both functionals, even when the forces that it exerts on the atoms were artificially increased. So the trapping energy is given as 0. A large polaron, wider than the cell, isn't ruled out.", "The remaining notes are on the crystal's structure and ground state.", "At its size, the gap in r²SCAN is typically 20 to 40% too narrow, by our tests, and can be under half the real one."]}, "run_times": {"this_property": ["Our DFT code, r²SCAN single point (11 atoms, 72 k-points): 11 s on 4 vCPUs (AMD EPYC).", "Our DFT code, r²SCAN DFPT Γ-point phonons, permittivity and Born charges with their ground state (11 atoms, 128 k-points, 512-point k-mesh for the field's response in a reduced basis, 1,536-point k-mesh for the sum of the electric susceptibility): 8.1 min on 16 vCPUs (AMD EPYC).", "pydefect, finite-size charge corrections, 3 runs: 2 to 4 s each on 4 vCPUs (AMD EPYC), summing to 10 s."]}}